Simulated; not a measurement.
{"formula": "GeSi", "space_group": "F-43m", "property": "point defect", "of": {"defect": "Zn on Si's site"}, "method": {"name": "HSE06 supercell at one k-point, with the atoms relaxed from where r²SCAN left them after a search in PBEsol, and corrected for its size, with r²SCAN's changes of energy in a larger supercell of 128 atoms", "program": "VASP 6.6.1, with our DFT code for the band gap and the permittivities, our DFT code for the step to the valence-band top, and pydefect 0.10.1 for the correction", "known_error": "This sort of defect wasn't checked systematically, but donors' levels deeper than 0.1 eV were 0.3 eV from measured ones on average, and anion vacancies' 0.5 eV; those tests had no larger supercell and no relaxation in the hybrid. This method failed a later check on impurities of many sorts, though it would have passed without the cases in Ge. It missed 11 of 52 measured levels, and we allowed at most a fifth. With each missed one put at a band edge, it was off by 17% of the gap on average, and a guess of mid-gap by 24%. That leaves out 54 more, which it hadn't settled or hadn't been run for. Of the 33 in hosts other than Ge it missed 2, and was off by 9%, against that guess's 24%. Any check of this hybrid's levels against measurement, here or in the notes, used r²SCAN's step from the supercell's highest filled level to the valence-band top. None was repeated with the hybrid's own step, which is used here. That step is calculated in our DFT code, and is taken to be the same in VASP."}, "notes": ["Charges from 0 to −2 were calculated, in a supercell of 54 atoms whose images lie 11.8 Å apart. There, at one mean-value k-point, away from Γ, VASP relaxed nine defect structures with PBEsol, and then, with r²SCAN, the best at each charge that the defect held. A relaxation stops, often at its first step in the second functional, once it is predicted to gain under 4 meV more in the first or 8 meV in the second, and that gain is counted. One that runs out of steps may have up to 50 meV left. The size correction (after Kumagai and Oba) uses a static permittivity of 13.0.", "This Zn has no valence electron left to give once the defect's charge is −2, so at 0 the further holes are on the host's atoms. Only the nearest neighbours are listed, so longer bonds may be left out."], "caution": "Some of these results are doubtful; see the notes after them.", "values": {"host_band_gap_eV": 1.1, "stable_charges": [0, -1, -2], "further_charges_may_be_stable": true, "transition_levels": [{"charges": "0/-1", "above_valence_band_eV": null, "below_conduction_band_eV": null}, {"charges": "-1/-2", "above_valence_band_eV": null, "below_conduction_band_eV": null}]}, "structure": {"cell": {"a": 5.545}, "sites": [["Ge", "4a", 0, 0, 0], ["Si", "4c", 0.25, 0.25, 0.25]], "relaxed_in": "r²SCAN", "starting_structure": "a calculated one from the Materials Project"}, "ground_state": {"method": "r²SCAN", "program": "our DFT code", "energy_above_hull_meV_per_atom": 13, "magnetic_order": "none"}, "notes_on_the_results": {"notes": ["VASP then relaxed the perfect cell and three of the defect's structures in HSE06, on the same lattice. The perfect cell's atoms hardly moved. The valence-band top is the perfect cell's highest level, moved by HSE06's own step from its k-point to the true top, and the gap of 1.1 eV is HSE06's by our DFT code. The step from the perfect cell's highest filled level to the valence-band top is 0.26 eV, by two HSE06 runs in our DFT code on r²SCAN's structures: the perfect supercell at its one k-point, and the crystal's own cell on a k-mesh. Having only one k-point shifts that level, usually downwards through the exact exchange, and counting the step from it cancels that error.", "A carrier is widely spread in the hybrid. In so small a cell its exchange with itself and the size correction then make its level too deep, so that isn't settled. In our tests such acceptors came out 0.15 to 0.35 eV deeper than measured.", "With r²SCAN, VASP also relaxed the states that are stable or nearly so in a larger supercell, of 128 atoms whose images lie 15.7 Å apart, and corrected them likewise. That changed their energies by +0.16 eV at 0, +0.08 eV at −1 and −0.04 eV at −2. HSE06 wasn't run in that cell, and its energies at those charges are given the same changes. A still larger cell might move a level by up to as much again, either way.", "As the Fermi level rises through the gap, the defect's charge goes from 0 to −1, then −2. (0/−1) isn't settled, and came out 0.32 eV above the valence-band top and 0.78 eV below the conduction-band bottom. (−1/−2) isn't settled, and came out 0.60 eV above the valence-band top and 0.49 eV below the conduction-band bottom. No positive state was found to be stable in the gap.", "Counting from the valence-band top, the study from r²SCAN's energies, in the same gap, has (0/−1) at 0.23 eV; (−1/−2) at 0.48 eV.", "At a charge of −2, it has 4 Ge at 2.37 Å, where Si had 4 Ge at 2.40 Å. At a charge of −1, with one unpaired electron and 59% of the atoms' spin on three Ge and one Zn, it has 4 Ge at 2.37 to 2.43 Å, where Si had 4 Ge at 2.40 Å. At a charge of 0, it has 4 Ge at 2.36 to 2.48 Å, where Si had 4 Ge at 2.40 Å.", "The defect's own relaxation in HSE06 gained 0.05 eV at 0, 0.03 eV at −1 and 0.01 eV at −2. At a charge of 0 a carrier has a wide orbital, which in so small a cell gains up to 0.11 eV too much by exchange with itself, so it may be bound that much less.", "The following capture's numbers are only for information, and aren't settled, since its level isn't. At a charge of −2 the defect can capture a hole from the valence-band top, which frees 0.60 eV. The atoms then move, by 1.3 amu^½ Å in mass-weighted distance, and give 0.11 eV to phonons, so the emission peaks at 0.49 eV. By the forces that set off that motion, the phonons' mean energy is 35 meV, and so the Huang–Rhys factor is 3.2. That makes the band 0.15 eV wide at half its height in the cold, and 0.19 eV at 300 K. The two states' parabolas cross 0.54 eV up, which is the classical barrier to capture without light. Any error in HSE06's gap passes into these energies.", "No run was made at a positive charge, since the search stops where PBEsol shows no level of the defect's own for more holes, so such a state isn't ruled out.", "Another form of this crystal is 5 meV per atom lower, so this one may be unstable to a distortion that this supercell can't hold.", "The functionals r²SCAN, HSE06 and DD-RSH-CAM agree that this defect can turn negative (an acceptor level), and that it is stable at a charge of 0, −1 and −2. A level counts here however deep it is, and needn't dope the crystal. Further charges may be stable in each. No level has a value in two of them. These results aren't independent: each hybrid starts from r²SCAN's structures and spins and tries no other charge, and r²SCAN takes HSE06's band edges.", "The remaining notes are on the crystal's structure and ground state.", "At its size, the gap in r²SCAN is typically 20 to 40% too narrow, by our tests, and can be under half the real one."]}, "run_times": {"this_property": ["Our DFT code, r²SCAN single point (2 atoms, 6×6×6 k-mesh): 2 s on 4 vCPUs (AMD EPYC 9R05).", "Our DFT code, HSE06 single point with band energies (2 atoms, 7×7×7 k-mesh, bands at 3 k-points): 6 s on 16 vCPUs (AMD EPYC).", "Our DFT code, r²SCAN single point with band energies (2 atoms, 432 k-points, bands at 4 k-points): 3 s on 4 vCPUs (Intel Xeon 6975P-C).", "Our DFT code, r²SCAN DFPT Γ-point phonons, permittivity and Born charges with their ground state (2 atoms, 7×7×7 k-mesh, 10×10×10 k-mesh for the density and further k-points of its own for the field's response): 12 s on 4 vCPUs (Intel Xeon 6975P-C).", "pydefect, finite-size charge corrections, 13 runs: 2 to 3 s each on 4 vCPUs, summing to 29 s.", "Our DFT code, HSE06 single point of the perfect supercell for the step to the valence-band top (54 atoms, 1 k-point): 18 s on 16 vCPUs (Intel Xeon).", "Our DFT code, HSE06 single point with band edges for the step to the valence-band top (2 atoms, 576 k-points): 9 s on 16 vCPUs (Intel Xeon).", "Its runs, timed or not, include those on the perfect crystal, and the semilocal search for the defect's structures."]}}